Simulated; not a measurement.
{"formula": "Eu(OH)Br", "space_group": "C2/m", "property": "phonon spectrum", "method": {"name": "harmonic phonons by finite displacements in r²SCAN", "program": "The DFT code for the forces and phonopy 4.13 for the interpolation, with our own scripts for the force constants and sums", "known_error": "In our tests of r²SCAN on magnetic insulators, mostly with a U, the highest optical frequency at Γ, without any longitudinal shift, was typically 1% from the measured one and at worst 35% (17 crystals), and the entropy, which lacks the spins' part, up to 22% too low (4)."}, "notes": ["The force constants are from frozen waves at 6 distinct wavevectors, on a superlattice that is at least 8 Å across.", "The LO–TO splitting is from Born charges and ε∞ found by perturbation theory with PBEsol+U, on the crystal as relaxed in PBEsol+U, with a U of 8.8 eV on Eu, so the longitudinal modes and the highest frequency are less sure than the rest.", "The optical frequencies at Γ are without the shift of the longitudinal modes.", "On a superlattice under 10 Å across the displacements may be off by 5% or more, since it has few of the long waves on which they rest.", "The sums over the modes are given whether or not the crystal survives to each temperature, and leave out anharmonicity, thermal expansion and the spins' part.", "An instability between the calculated wavevectors could be missed, as could a weak one to a uniform strain.", "The Debye temperature is that of a Debye spectrum with the same mean frequency, and can lie far from the usual one, which rests on the sound waves.", "The dispersion's lines are in the reciprocal axes of the conventional cell, and run from Γ up to the wave that doubles the primitive cell. A point with * is interpolated, which is least sure for the lowest branches, and can make a real mode imaginary. At ζ = 0 the longitudinal modes have their shift for that direction. On a superlattice under 10 Å across, a low mode with * can be off by half or more, as one was in our test of HfVGe.", "Wavevectors q are in the reciprocal axes of the conventional cell.", "The remaining notes are on the crystal's structure and ground state.", "r²SCAN can make the volume of a compound of divalent Eu 5% too small.", "r²SCAN puts europium's filled 4f states too high, so the real gap may be much wider than r²SCAN's.", "r²SCAN can choose the wrong magnetic order, or give one to a crystal that really has none."], "caution": "The crystal's structure or ground state is in some doubt; see the notes after the results.", "structure": {"cell": {"a": 11.011, "b": 4.235, "c": 7.213, "beta": 107.3}, "sites": [["Eu", "4i", 0.198, 0, 0.2692], ["O", "4i", 0.3509, 0, 0.5967], ["H", "4i", 0.4413, 0, 0.6154], ["Br", "4i", 0.1062, 0, 0.8151]], "relaxed_in": "r²SCAN", "starting_structure": "a calculated one, made by putting other elements into a structure from the Materials Project or the Crystallography Open Database and relaxing it with the learned potential PET-OMat"}, "values": {"has_imaginary_modes": false, "highest_frequency_cm-1": 3769, "optical_frequencies_at_gamma_cm-1": [49, 60, 76, 86, 92, 100, 111, 113, 126, 250, 279, 289, 299, 305, 318, 531, 555, 590, 624, 3763, 3765], "highest_longitudinal_frequency_at_gamma_cm-1": 3769, "frequencies_at_zone_boundary_cm-1": {"q = (0, 0, 1/2)": [20, 34, 35, 55, 60, 76, 78, 86, 101, 107, 119, 139, 251, 278, 300, 306, 312, 318, 554, 567, 589, 624, 3763, 3765], "q = (1, 0, 0)": [31, 33, 66, 67, 68, 76, 80, 87, 92, 108, 112, 128, 252, 283, 298, 299, 308, 318, 539, 546, 598, 624, 3763, 3767], "q = (1, 0, 1/2)": [37, 42, 59, 64, 73, 74, 74, 79, 92, 112, 112, 133, 251, 286, 299, 301, 306, 318, 547, 547, 598, 622, 3764, 3765], "q = (1/2, 1/2, 0)": [46, 54, 62, 72, 83, 90, 94, 97, 102, 107, 118, 120, 248, 248, 280, 281, 343, 344, 512, 568, 621, 644, 3763, 3764], "q = (1/2, 1/2, 1/2)": [48, 49, 53, 62, 82, 84, 93, 101, 104, 107, 125, 127, 247, 248, 280, 281, 340, 341, 514, 571, 619, 636, 3763, 3764]}, "dispersion_cm-1": {"(ζ, 0, 0)": {"ζ = 0": [0, 0, 0, 49, 60, 76, 86, 92, 102, 113, 126, 137, 250, 286, 299, 305, 305, 318, 537, 555, 590, 624, 3763, 3769], "ζ = 1/4*": [11, 12, 24, 51, 60, 76, 86, 91, 101, 113, 125, 135, 251, 285, 299, 303, 307, 318, 537, 553, 591, 624, 3763, 3769], "ζ = 1/2*": [22, 22, 47, 57, 62, 73, 84, 88, 99, 112, 122, 132, 251, 284, 299, 301, 308, 318, 538, 550, 594, 624, 3763, 3768], "ζ = 3/4*": [29, 30, 64, 65, 67, 70, 81, 87, 95, 110, 116, 129, 252, 284, 299, 299, 308, 318, 538, 547, 597, 624, 3763, 3768], "ζ = 1": [31, 33, 66, 67, 68, 76, 80, 87, 92, 108, 112, 128, 252, 283, 298, 299, 308, 318, 539, 546, 598, 624, 3763, 3767]}, "(0, ζ, 0)": {"ζ = 0": [0, 0, 0, 49, 60, 86, 92, 100, 100, 111, 113, 126, 250, 279, 289, 305, 318, 337, 531, 555, 624, 650, 3763, 3765], "ζ = 1/4*": [22, 32, 48, 63, 77, 86, 98, 99, 105, 106, 111, 124, 245, 269, 276, 296, 333, 343, 520, 562, 622, 651, 3763, 3764], "ζ = 1/2*": [48, 53, 61, 73, 85, 85, 95, 98, 102, 109, 119, 119, 248, 248, 278, 282, 344, 344, 512, 568, 620, 645, 3763, 3764], "ζ = 3/4*": [41, 55, 67, 72, 79, 81, 84, 97, 102, 103, 110, 123, 246, 267, 280, 289, 333, 335, 526, 559, 620, 624, 3763, 3765], "ζ = 1": [31, 33, 66, 67, 68, 76, 80, 87, 92, 108, 112, 128, 252, 283, 298, 299, 308, 318, 539, 546, 598, 624, 3763, 3767]}, "(0, 0, ζ)": {"ζ = 0": [0, 0, 0, 49, 60, 76, 86, 92, 110, 113, 122, 126, 250, 279, 299, 305, 318, 318, 555, 570, 590, 624, 3763, 3765], "ζ = 1/8*": [7, 10, 18, 48, 59, 77, 86, 92, 110, 111, 118, 131, 251, 279, 299, 305, 318, 318, 555, 569, 589, 624, 3763, 3765], "ζ = 1/4*": [13, 19, 34, 47, 57, 77, 86, 90, 105, 108, 118, 135, 251, 279, 299, 305, 315, 318, 555, 568, 589, 624, 3763, 3765], "ζ = 3/8*": [18, 28, 40, 52, 56, 78, 83, 86, 101, 107, 119, 138, 251, 279, 299, 306, 313, 318, 554, 567, 589, 624, 3763, 3765], "ζ = 1/2": [20, 34, 35, 55, 60, 76, 78, 86, 101, 107, 119, 139, 251, 278, 300, 306, 312, 318, 554, 567, 589, 624, 3763, 3765]}}, "density_of_states": {"bin_width_cm-1": 200, "percent_of_modes": [50, 25, 9, 8, 0, 0, 0, 0, 0, 0, 0, 0, 0, 0, 0, 0, 0, 0, 8]}, "mean_frequency_cm-1": 525, "mean_frequency_by_element_cm-1": {"Eu": 90, "O": 358, "H": 1564, "Br": 89}, "debye_temperature_of_the_mean_frequency_K": 1007, "widest_gap_cm-1": 3112, "branch_groups": [{"branches": 12, "range_cm-1": [0, 139], "kinetic_energy_percent": {"Br": 50, "Eu": 47}}, {"branches": 6, "range_cm-1": [243, 345], "kinetic_energy_percent": {"O": 88}}, {"branches": 2, "range_cm-1": [512, 571], "kinetic_energy_percent": {"H": 93}}, {"branches": 2, "range_cm-1": [589, 651], "kinetic_energy_percent": {"H": 95}}, {"branches": 2, "range_cm-1": [3763, 3769], "kinetic_energy_percent": {"H": 94}}], "zero_point_energy_meV_per_atom": 97.7, "vibrational_free_energy_meV_per_atom": {"50 K": 97, "100 K": 92, "200 K": 73, "298 K": 45, "600 K": -76, "1000 K": -289}, "vibrational_entropy_J_per_K_mol_atoms": {"50 K": 5.4, "100 K": 12.6, "200 K": 23.2, "298 K": 30.7, "600 K": 45.4, "1000 K": 56.8}, "isochoric_heat_capacity_J_per_K_mol_atoms": {"50 K": 8.1, "100 K": 12.8, "200 K": 17.6, "298 K": 19.8, "600 K": 22.0, "1000 K": 22.8}, "isochoric_specific_heat_at_298_K_J_per_g_K": 0.318, "mean_on_site_force_constant_N_per_m": {"Eu": 107, "O": 342, "H": 277, "Br": 41}, "rms_displacement_along_one_axis_at_298_K_Å": {"Eu": 0.126, "O": 0.131, "H": 0.213, "Br": 0.139}, "rms_displacement_along_one_axis_at_0_K_Å": {"Eu": 0.041, "O": 0.066, "H": 0.156, "Br": 0.052}, "rms_displacement_by_axis_at_298_K_Å": {"Eu": {"a": 0.141, "b": 0.114, "c": 0.128}, "O": {"a": 0.133, "b": 0.119, "c": 0.148}, "H": {"a": 0.147, "b": 0.236, "c": 0.242}, "Br": {"a": 0.126, "b": 0.149, "c": 0.143}}}, "ground_state": {"method": "r²SCAN", "program": "dft", "energy_above_hull_meV_per_atom": 0, "magnetic_order": "ferromagnetic"}, "notes_on_the_results": {"notes": ["The zone's boundary is listed only where a wave doubles the cell. The softest mode there has 67% of its kinetic energy on Eu and 26% on Br, and moves the atoms mostly along b.", "The forces are those of its calculated ferromagnetic order at 0 K.", "The remaining notes are on the crystal's structure and ground state.", "Going by its formulas, the lowest mixture of competing phases holds more trivalent Eu than the crystal does. r²SCAN binds that ion too weakly, and so puts the crystal too low against that mixture."]}, "run_times": {"this_property": ["r²SCAN single point, 65 runs (spin-polarised): from 16 s (8 atoms, 336 k-points) to 2.8 min (16 atoms, 168 k-points) on 16 vCPUs, summing to 73 min.", "PBEsol+U single point, 2 runs (8 atoms, spin-polarised): 8 s (72 k-points) and 1.8 min (240 k-points) on 4 vCPUs (Intel Xeon).", "PBEsol+U relaxation (8 atoms, 72 k-points, spin-polarised, 7 steps): 29 s on 4 vCPUs (Intel Xeon).", "PBEsol+U single point with band energies (8 atoms, 240 k-points, bands at 143 k-points, spin-polarised): 13 s on 16 vCPUs (Intel Xeon).", "PBEsol+U single point with band energies, 2 runs (8 atoms, 240 k-points, spin-polarised): 2.1 min (bands at 20 k-points) and 2.1 min (bands at 15 k-points) on 4 vCPUs (Intel Xeon).", "PBEsol+U DFPT permittivity and Born charges with their ground state (8 atoms, 72 k-points, further k-points of its own for the field's response, spin-polarised): 31 s on 16 vCPUs (Intel Xeon).", "phonopy, phonon spectrum and thermal properties from given force constants (8 atoms): 3 s on 4 vCPUs (AMD EPYC).", "phonopy, phonon density of states from given force constants (8 atoms): 2 s on 4 vCPUs (AMD EPYC).", "phonopy, phonon dispersion from given force constants (8 atoms): 1 s on 4 vCPUs (AMD EPYC).", "Together these used 20 vCPU-hours."]}}